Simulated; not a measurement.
{"material": "amorphous Si₉₀H₁₀ at 2.382 g/cm³", "family": "covalent amorphous films", "design": {"base": "Si", "second": "H", "second_percent": 10, "third": null, "third_percent": 0, "fourth": null, "fourth_percent": 0, "packing": 104}, "nominal_atomic_percent": {"H": 10.0, "Si": 90.0}, "method": "One cell of this glass, which learned potentials quenched from the melt and DFT then relaxed. One cell's values scatter about the glass's. Springs hindered gas molecules from forming while it was hot, and where there is Si they also hinder any O from bonding to C or H. The density is an input. So fast a quench leaves far more dangling bonds than a real film has, and the composition may really crystallise or unmix. VASP then calculated the cells in r²SCAN+rVV10 at one k-point, without spin. A cell counts as relaxed if no force is over 0.15 eV/Å. A learned potential proposes how the ions follow a strain or a field, and directions in which it slides are pinned. That can leave one cell's modulus a fifth too high. The moduli are Voigt's averages, an upper bound. Neighbours are counted within 0.4 Å of the sum of their covalent radii but not across four-membered rings, and their means are over the atoms other than hydrogen. The mean bond length averages each kind of bond's median, and leaves out bonds to hydrogen. The formation energy is from the elements' crystals and molecules, whose runs had their own cutoff and k-meshes, with no correction. The electrons' responses are plain r²SCAN's. The spectrum is of independent electrons on a finer mesh, with the empty bands raised by HSE06's shift. The index is at 633 nm, from ε∞ in a finite field, with that spectrum's dispersion. A defect's absorption can pull a cell's index below √ε∞.", "check_against_measurements": {"summary": "Against measurements on deposited films, at their measured densities, this method's mean error, and its root-mean-square error in a change, were: Young's modulus 15% high and 31% (9 cases, and 4 with no value); index 31% high and 76% (10 cases, and 7 with no value); dielectric constant κ 4% low and 23% (13 cases, and 1 with no value). Over amorphous materials of all sorts, they were 1% high and 2% for 50 bond lengths, and 1% high and 13% for 53 coordination numbers. The index did no better than predicting no change. No formation energy or thermal conductivity was compared.", "properties": {"Young's modulus": {"bar": "missed, with an error in a change of 31%, against a bar of 22% and 143% for predicting no change", "least_change_taken_as_resolved": "37%"}, "dielectric constant κ": {"bar": "missed, with an error in a change of 23%, against a bar of 15% and 40% for predicting no change", "least_change_taken_as_resolved": "27%"}, "mean bond length": {"bar": "missed, with an error in a change of 2.7% among films, against a bar of 2% and 22% for predicting no change", "least_change_taken_as_resolved": "4%"}, "mean coordination number": {"bar": "missed, with an error in a change of 13% (15% among films), against a bar of 10% and 69% for predicting no change", "least_change_taken_as_resolved": "17%"}}, "failed": {"refractive index": "an error in a change of 76%, against a bar of 3.5% and 18% for predicting no change"}}, "atoms_in_the_cell": {"H": 10, "Si": 96}, "density_g_per_cm3": 2.382, "youngs_modulus_gpa": 115.323, "mean_coordination": 4.01, "mean_bond_length_angstrom": 2.339, "formation_energy_ev_per_atom": 0.25, "pressure_gpa": 3.038, "bulk_modulus_gpa": 82.235, "shear_modulus_gpa": 45.536, "hse06_gap_between_levels_at_gamma_ev": 0.521, "failures": ["It gave no response to a field. Its ε∞ was very uneven or far too large, as a level in the gap can make it, and is left out."], "structure_from_the_learned_potential": {"cubic_cell_side_angstrom": 12.356, "positions_angstrom": {"H": [[1.811, 3.758, 7.997], [12.093, 8.159, 5.223], [6.561, 7.816, 0.306], [1.559, 11.415, 6.63], [0.058, 0.874, 6.399], [12.308, 2.808, 7.662], [1.242, 2.513, 5.847], [9.086, 1.979, 8.545], [11.816, 12.27, 1.845], [6.225, 5.707, 0.584]], "Si": [[9.738, 9.107, 6.567], [2.026, 3.487, 0.96], [11.308, 1.293, 1.578], [9.548, 3.476, 8.805], [3.864, 5.366, 5.71], [2.986, 4.686, 7.786], [8.377, 8.958, 4.708], [4.025, 11.927, 5.497], [2.303, 8.931, 5.097], [7.476, 7.394, 10.376], [0.96, 0.208, 7.364], [3.964, 2.518, 7.164], [9.788, 6.924, 7.335], [2.334, 4.312, 11.116], [8.96, 1.065, 1.45], [3.553, 11.744, 9.408], [7.622, 6.059, 6.841], [10.999, 10.619, 5.038], [4.292, 10.081, 2.153], [2.251, 1.085, 0.378], [10.914, 5.781, 0.702], [1.768, 2.107, 10.652], [5.5, 6.978, 6.45], [2.766, 6.778, 4.236], [6.719, 11.197, 7.154], [10.417, 2.442, 5.106], [4.981, 1.577, 4.728], [11.878, 1.83, 11.657], [11.683, 5.714, 6.694], [10.903, 5.276, 10.633], [7.596, 11.989, 2.796], [9.414, 10.49, 3.3], [7.984, 9.686, 10.588], [5.367, 0.18, 10.594], [8.76, 0.681, 9.459], [3.676, 3.447, 4.322], [6.105, 2.193, 11.507], [4.277, 8.4, 7.841], [9.527, 7.066, 3.903], [7.05, 2.019, 5.494], [8.432, 3.358, 4.264], [9.027, 4.483, 0.348], [10.061, 10.251, 11.575], [9.684, 6.982, 9.614], [5.525, 0.9, 2.569], [9.652, 7.542, 1.644], [0.417, 10.004, 1.79], [7.44, 4.312, 8.376], [1.212, 6.282, 7.947], [6.559, 10.277, 1.567], [6.107, 8.409, 4.764], [5.053, 7.457, 9.818], [6.626, 0.571, 8.677], [2.565, 1.286, 8.584], [10.497, 9.668, 1.431], [3.602, 8.128, 1.08], [8.339, 1.437, 11.589], [4.257, 6.377, 2.458], [1.971, 8.401, 7.434], [10.015, 3.102, 11.069], [6.389, 6.756, 3.181], [6.238, 2.543, 7.564], [12.063, 11.445, 8.884], [0.862, 6.366, 3.047], [4.126, 5.218, 9.841], [0.744, 9.421, 9.196], [0.775, 5.74, 10.189], [1.113, 11.379, 0.002], [6.086, 10.573, 11.633], [4.489, 10.723, 7.5], [8.073, 3.137, 1.991], [9.971, 11.741, 8.049], [9.955, 0.189, 5.835], [0.127, 4.488, 1.975], [1.3, 7.924, 1.338], [0.108, 7.201, 11.842], [11.136, 3.506, 7.071], [7.363, 8.064, 1.529], [11.259, 8.566, 10.445], [1.631, 2.288, 4.433], [4.286, 8.974, 11.394], [4.362, 9.895, 4.448], [5.825, 2.84, 1.377], [6.141, 4.182, 10.289], [2.381, 10.209, 10.724], [3.977, 4.104, 2.082], [11.591, 11.959, 11.074], [11.68, 6.832, 4.674], [2.227, 0.043, 4.058], [7.184, 5.578, 11.809], [0.811, 10.503, 4.077], [3.509, 12.293, 2.006], [11.959, 2.688, 3.342], [7.905, 5.56, 4.557], [7.718, 12.19, 5.245], [8.389, 10.041, 8.245]]}}, "structure_relaxed_by_dft": {"cubic_cell_side_angstrom": 12.356, "positions_angstrom": {"H": [[2.579, 3.558, 7.608], [12.132, 8.114, 5.299], [6.687, 7.769, 0.322], [1.598, 11.334, 6.709], [0.101, 0.81, 6.367], [12.316, 2.768, 7.755], [1.079, 2.593, 5.84], [8.662, 2.17, 7.042], [11.752, 12.191, 1.944], [6.038, 5.723, 0.519]], "Si": [[9.761, 9.09, 6.615], [2.056, 3.529, 0.985], [11.293, 1.22, 1.602], [9.218, 2.985, 8.24], [4.097, 5.403, 5.709], [3.167, 5.014, 7.784], [8.458, 8.962, 4.711], [4.041, 12.01, 5.506], [2.327, 8.897, 5.136], [7.499, 7.399, 10.406], [0.919, 0.12, 7.387], [3.654, 2.386, 7.046], [9.836, 6.916, 7.391], [2.34, 4.315, 11.116], [8.927, 1.074, 1.484], [3.547, 11.785, 9.449], [7.645, 6.119, 6.881], [11.048, 10.553, 5.126], [4.299, 10.091, 2.186], [2.218, 1.113, 0.431], [10.993, 5.728, 0.545], [1.703, 2.102, 10.712], [5.595, 7.131, 6.439], [2.825, 6.742, 4.28], [6.736, 11.269, 7.203], [10.467, 2.401, 5.065], [5.062, 1.507, 4.457], [11.772, 1.855, 11.725], [11.675, 5.639, 6.684], [10.796, 5.091, 10.544], [7.644, 11.953, 2.82], [9.522, 10.478, 3.335], [7.999, 9.698, 10.596], [5.388, 0.235, 10.606], [8.824, 1.046, 9.431], [3.688, 3.36, 4.438], [6.078, 2.251, 11.533], [4.273, 8.447, 7.856], [9.569, 7.046, 3.899], [6.951, 2.037, 5.564], [8.409, 3.336, 4.383], [8.932, 4.582, 0.613], [10.068, 10.244, 11.607], [9.7, 6.935, 9.665], [5.592, 0.832, 2.351], [9.734, 7.49, 1.638], [0.459, 9.99, 1.831], [7.337, 4.308, 8.294], [1.172, 6.186, 7.982], [6.592, 10.265, 1.598], [6.176, 8.522, 4.735], [5.088, 7.506, 9.841], [6.646, 0.708, 8.681], [2.412, 1.257, 8.663], [10.55, 9.634, 1.452], [3.643, 8.144, 1.102], [8.268, 1.387, 11.625], [4.307, 6.406, 2.481], [1.953, 8.333, 7.474], [9.83, 3.131, 11.37], [6.437, 6.781, 3.218], [5.933, 2.617, 7.548], [11.984, 11.416, 8.894], [0.913, 6.324, 3.071], [4.186, 5.262, 9.901], [0.719, 9.411, 9.213], [0.689, 5.662, 10.212], [1.095, 11.397, 0.035], [6.118, 10.623, 11.654], [4.505, 10.792, 7.529], [7.994, 3.127, 2.13], [9.885, 11.872, 8.105], [9.952, 0.158, 5.823], [0.111, 4.482, 1.937], [1.348, 7.916, 1.371], [0.176, 7.215, 11.861], [11.169, 3.423, 7.051], [7.437, 8.063, 1.567], [11.266, 8.534, 10.492], [1.59, 2.299, 4.472], [4.312, 9.024, 11.42], [4.367, 9.941, 4.489], [5.771, 2.897, 1.388], [6.22, 4.209, 10.301], [2.37, 10.235, 10.738], [3.96, 4.121, 2.196], [11.566, 11.976, 11.088], [11.719, 6.812, 4.689], [2.211, 0.059, 4.092], [7.148, 5.618, 11.875], [0.843, 10.479, 4.122], [3.492, 12.291, 2.019], [11.967, 2.663, 3.288], [7.938, 5.568, 4.605], [7.697, 12.22, 5.251], [8.415, 10.095, 8.261]]}}, "run_times": ["melt and quenches on learned NEPs in LAMMPS, and an anneal on PET-MAD-S 1.6, 6 runs (105 to 111 atoms): 2,851 to 6,356 s each on 4 vCPUs (AMD EPYC, Intel Xeon).", "r²SCAN+rVV10 relaxation in VASP, 6 runs (105 to 111 atoms): 160 to 742 s each on 16 vCPUs (AMD EPYC, Intel Xeon).", "r²SCAN response to a field in VASP, with no result, 2 runs: 38 to 51 s each on 16 vCPUs (AMD EPYC, Intel Xeon).", "r²SCAN+rVV10 elastic constants in VASP, 5 runs (105 to 111 atoms): 367 to 720 s each on 16 vCPUs (AMD EPYC, Intel Xeon).", "HSE06 levels in VASP, 4 runs (105 to 111 atoms): 67 to 82 s each on 16 vCPUs (AMD EPYC).", "r²SCAN optical spectrum in VASP, 4 runs (105 to 111 atoms): 173 to 350 s each on 16 vCPUs (AMD EPYC, Intel Xeon).", "r²SCAN response to a field in VASP, 2 runs (105 to 106 atoms): 570 to 1,143 s each on 16 vCPUs (AMD EPYC, Intel Xeon).", "r²SCAN+rVV10 force constants in VASP, 2 runs (105 to 106 atoms): 324 to 361 s each on 16 vCPUs (AMD EPYC).", "r²SCAN+rVV10 elastic constants in VASP, with no result: 622 s on 16 vCPUs (Intel Xeon)."]}